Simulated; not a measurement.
{"formula": "Gd4Ni2Zn3", "space_group": "P2/m", "property": "Bader charges", "method": {"name": "r²SCAN, with Bader's analysis of the density", "program": "our DFT code", "known_error": "In our tests on over 100 crystals, our DFT code's and VASP's mean charges of an element differed by 0.01 e in the median, and by about 0.3 e at most, in perchlorates, where our DFT code's match a calculation with all the electrons."}, "notes": ["Sites are numbered by element in the order of the structure's list, and are given only where an element's atoms differ by 0.05 e or more.", "A Bader charge is not an oxidation state: in a salt it's usually smaller, and in an alloy it also counts how the atoms share the space.", "Our own script averages the atoms' charges, and gives any maximum of the density on a bond between two like atoms of a non-metal or metalloid to those atoms.", "Electrons between the atoms, as in an electride, count as an atom's unless the density has a maximum there.", "The remaining notes are on the crystal's structure and ground state.", "r²SCAN can choose the wrong magnetic order in a metal."], "values": {"mean_charges_e": {"Gd": 1.26, "Ni": -1.1, "Zn": -0.94}, "charges_of_unlike_sites_e": {"Gd1": 1.16, "Gd2": 1.36}, "mean_basin_volumes_Å3": {"Gd": 19.5, "Ni": 18.5, "Zn": 24.3}}, "structure": {"cell": {"a": 7.068, "b": 3.611, "c": 7.652, "beta": 105.69}, "sites": [["Gd", "2m", 0.0764, 0, 0.7156], ["Gd", "2m", 0.3888, 0, 0.2012], ["Ni", "2n", 0.3372, 0.5, 0.893], ["Zn", "1b", 0, 0.5, 0], ["Zn", "2n", 0.3115, 0.5, 0.5224]], "relaxed_in": "r²SCAN", "starting_structure": "a calculated one from the Open Quantum Materials Database"}, "ground_state": {"method": "r²SCAN", "program": "our DFT code", "energy_above_hull_meV_per_atom": 24, "magnetic_order": "antiferromagnetic"}, "run_times": {"this_property": ["Our DFT code, r²SCAN single point with Bader charges (18 atoms, 252 k-points, spin-polarised): 95 s on 16 vCPUs (AMD EPYC)."]}}